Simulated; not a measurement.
{"material": "amorphous Be₂Ga₂O₅ on 4H-SiC", "family": "amorphous insulators on GaN and silicon carbide", "design": {"channel": "4H-SiC", "host": "Be", "guest": "Ga", "share": 0.5, "nitrogen": 0}, "what": "band alignment of amorphous Be₂Ga₂O₅ on 4H-SiC(0001)", "method": "The line-up is the mean of 10 stacks in r²SCAN, and the insulator's edges are the median of 6 vibrating cells in dielectric-dependent PBE0. All were quenched with the learned potential PET-MAD. The channel's edges are HSE06's, with spin–orbit coupling. The code is our DFT code, but for the channel's lattice and spin–orbit shift and the permittivity, which are VASP's. The interfaces are abrupt, with no interlayer. A stack has a gap if r²SCAN gives it over 0.3 eV at its one k-point. The others are averaged in, and the barriers are unsound if they are the majority. The optical permittivity is from r²SCAN in VASP.", "check_against_measurements": {"summary": "Barriers for holes were compared with 18 photoemission values from three groups, mostly of simple oxides on GaN. A change of insulator within one group's values was 0.63 eV off, against 1.03 eV for predicting no change, but among the metal oxides alone it was hardly better than predicting no change. Barriers for electrons failed the same check (1.6 eV off, no better than no change), and oxynitrides, the interface's own dipole and the other properties are unchecked.", "properties": {"barrier for holes": {"bar": "missed, with an error in a change of 0.63 eV, where 0.5 was allowed and predicting no change gives 1.03", "least_change_taken_as_resolved": "0.65 eV"}}, "failed": {"barrier for electrons": "an error in a change of 1.63 eV, against a bar of 0.50 and 1.60 for predicting no change"}}, "known_limit": "Against 12 measured cases on GaN and SiC, ten of this method's conduction edges were within about 0.8 eV, as often high as low. MgO's was about 3 eV too low, and that of an oxide of Al and Ti 1.5 eV too high. So a change in the barrier for electrons between insulators was no better than predicting none.", "caveats": ["By our own rule, a cell is partly crystallised if its cations' strongest Bragg peak is over half a perfect crystal's. Glassy ones have 0.15 to 0.4 of it, and some lie between.", "The hybrid's gaps of these glasses can miss those of real films by about 2 eV either way. Silica's is 9.9 eV against a measured 8.9 (Afanas'ev and Stesmans, 2000), and MgO's barriers on GaN are 2.3 eV for holes and 0.1 for electrons, against a measured 1.2 and 2.8 (Supardan and colleagues, 2019)."], "percent_of_stacks_with_a_gap": 100.0, "channel_gap_ev": 3.137, "values": {"electron_barrier_ev": -0.051, "hole_barrier_ev": 2.873, "insulator_gap_ev": 5.958, "density_g_cm3": 3.87, "optical_permittivity": 2.958}, "standard_errors_of_sampling": {"electron_barrier_ev": 0.113, "hole_barrier_ev": 0.137, "insulator_gap_ev": 0.09, "density_g_cm3": 0.062, "optical_permittivity": 0.034}, "partly_crystallised_but_counted_with_the_rest": {"stacks": "0 of 10", "cells_of_the_glass": "0 of 6"}, "definitions": "The barrier for holes is the channel's valence edge less the insulator's, and that for electrons is the insulator's conduction edge less the channel's. By our own rule, the glass's valence edge passes over one filled level for every 20 anions, which in oxides usually puts it 0.2 to 0.7 eV under the highest, and with nitrogen can put it further. Its conduction edge passes over up to as many empty levels that are spread over fewer than ten atoms.", "run_times": ["r²SCAN and HSE06 on the channel's crystal in our DFT code (8 atoms): 8 s on 16 vCPUs (Intel Xeon).", "melt, quench and vibrations of the glass with PET-MAD, 6 runs (135 atoms): 3,420 to 3,479 s each on 4 vCPUs (AMD EPYC).", "r²SCAN relaxation of the glass in our DFT code, 6 runs (135 atoms): 154 to 451 s each on 16 vCPUs (AMD EPYC).", "levels of the glass in our DFT code, once with HSE06 and twice with dielectric-dependent PBE0, 6 runs (135 atoms): 289 to 646 s each on 16 vCPUs (AMD EPYC, Intel Xeon).", "melt and quench of the insulator on the channel with PET-MAD, 10 runs (306 atoms): 882 to 3,652 s each on 16 vCPUs (AMD EPYC, Intel Xeon).", "r²SCAN relaxation of the stack in our DFT code, 10 runs (402 atoms): 173 to 358 s each on 16 vCPUs (AMD EPYC, Intel Xeon)."]}